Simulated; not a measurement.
{"formula": "CaRu2CP", "space_group": "Cmcm", "property": "relaxed structure and formation energy", "method": {"name": "r²SCAN", "program": "dft", "known_error": "On compounds other than oxides and halides in our tests, it missed measured formation enthalpies by 0.06 eV per atom and volumes by 1.6% on average. Its competing phases and elements may have used any of our builds. Put on one zero, their energies agreed within 0.13 meV per atom in nine of ten, but about one magnetic run in fifty ended in another state."}, "notes": ["A learned potential took the relaxation's first steps, and DFT finished it. No distortion of lower symmetry was looked for, except any that an order of spins or orbitals brings, so the crystal may be unstable against one.", "The hull is built from a list of measured and predicted phases of these elements, in the same method. Most of those were relaxed by a learned potential and then loosely by DFT, which in a few left the potential's cell as it was.", "In our tests the cohesive energies of 22 transition metals missed by 0.4 eV per atom on average, and a compound carries its elements' errors in proportion.", "The states at the Fermi level are averaged over about 0.1 eV.", "Our list of phases has no other structure of this formula, so none was compared."], "values": {"formation_energy_eV_per_atom": -0.576, "energy_above_hull_meV_per_atom": 28, "cohesive_energy_eV_per_atom": 5.71, "band_gap_eV": 0.0, "states_at_fermi_level_per_eV_per_atom": 0.41, "unenhanced_sommerfeld_coefficient_mJ_per_K2_per_mol_of_atoms": 0.96, "density_g_per_cm3": 6.46, "volume_Å3_per_atom": 14.66, "magnetic_order": "none", "dimensions_of_bonding": 3, "is_polar": false, "nearest_neighbours_Å": {"Ru–C": 1.84, "Ru–P": 2.42, "Ca–C": 2.64}, "neighbours": {"Ca": "4 C at 2.64 Å and 3 P (1 at 2.99 and 2 at 3.11 Å)", "Ru": "1 C at 1.84 Å, 3 P (1 at 2.42 and 2 at 2.47 Å) and 3 Ru (2 at 2.75 and 1 at 2.78 Å) [RuCP₃ tetrahedron, angles 101 to 114°]", "C": "2 Ru at 1.84 Å (180° apart) and 4 Ca at 2.64 Å", "P": "6 Ru (2 at 2.42 and 4 at 2.47 Å) and 3 Ca (1 at 2.99 and 2 at 3.11 Å)"}, "shortest_distances_of_other_pairs_Å": {"Ca–Ru": 3.16, "Ca–Ca": 3.66}, "lowest_mixture_of_other_formulas": [{"formula": "Ca2C6P", "space_group": "P-3m1", "share_of_atoms": 0.3, "formation_energy_eV_per_atom": -0.457, "structure_is_from": "our own calculations"}, {"formula": "CaRu2P2", "space_group": "I4/mmm", "share_of_atoms": 0.292, "formation_energy_eV_per_atom": -1.028, "structure_is_from": "the Materials Project"}, {"formula": "Ru", "share_of_atoms": 0.283}, {"formula": "Ca3P2", "space_group": "C2/m", "share_of_atoms": 0.125, "formation_energy_eV_per_atom": -1.334, "structure_is_from": "OQMD"}], "energy_above_that_mixture_meV_per_atom": 28}, "structure": {"cell": {"a": 3.81, "b": 10.883, "c": 7.071}, "sites": [["Ca", "4c", 0, 0.457, 0.25], ["Ru", "8f", 0, 0.1656, 0.0532], ["C", "4a", 0, 0, 0], ["P", "4c", 0, 0.7315, 0.25]], "relaxed_in": "r²SCAN", "before_relaxation": {"source": "a calculated one, made by putting other elements into a structure from the Materials Project or the Crystallography Open Database and relaxing it with the learned potential PET-OMat", "space_group": "Cmcm", "cell": {"a": 3.849, "b": 10.903, "c": 7.095}, "sites": [["Ca", "4c", 0, 0.4553, 0.25], ["Ru", "8f", 0, 0.1657, 0.0543], ["C", "4a", 0, 0, 0], ["P", "4c", 0, 0.7298, 0.25]]}}, "notes_on_the_results": {"notes": ["Through its 4 C and 3 P, Ca shares faces with 2 Ca, edges with 2 Ca and 10 Ru, and corners with 8 Ca and 6 Ru. Through its 1 C and 3 P, Ru shares edges with 5 Ca and 3 Ru, and corners with 3 Ca and 10 Ru (Ru–C/P–Ru 101 to 180°).", "The formation energy is relative to fcc Ca, hcp Ru, graphite and black P (measured enthalpies usually start from red P or else from white P, which lies higher).", "No lower state came from starting with parallel spins."]}, "run_times": {"relaxation_and_ground_state": ["The learned potential PET-MAD, first guess at the structure, which DFT may not use (10 atoms): 18 s on 4 vCPUs (Intel Xeon).", "r²SCAN single point, 5 runs (10 atoms): from 10 s (72 k-points, spin-polarised) to 21 s (600 k-points) on 4 vCPUs (AMD EPYC), summing to 70 s.", "r²SCAN relaxation (10 atoms, 300 k-points, 6 steps): 8 s on 16 vCPUs (AMD EPYC).", "r²SCAN single point with band energies (10 atoms, 288 k-points, bands at 286 k-points): 9 s on 16 vCPUs (AMD EPYC).", "Together these used 10 vCPU-minutes."]}}